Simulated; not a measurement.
{"formula": "CoInF6", "space_group": "P-1", "property": "effective masses", "method": {"name": "r²SCAN+U without spin–orbit coupling or phonons, as the bare bands' conductivity masses, averaged over each edge's carriers at 300 K", "program": "The DFT code and BoltzTraP2 26.3.1"}, "notes": ["A carrier's mass is the harmonic mean over directions.", "The distance to the next band is the least at one k-point, among the states within 0.1 eV of the edge.", "Spin–orbit coupling on its heavy atoms can change the masses markedly.", "The moments are held in their order, which a real crystal may have lost at 300 K. Another order, even of nearly the same energy, can halve or double a heavy mass.", "Values are capped at 50 mₑ. A heavier mass is only rough, and the interpolation's noise can make it far too light.", "These masses can depend strongly on the U, and with the same U two codes differed by a quarter in one of our tests. Real carriers in such a crystal may hop as small polarons, which are left out.", "The remaining notes are on the crystal's structure and ground state.", "In our tests on five chlorides and bromides, the gap in r²SCAN with a U was up to 1.5 eV too narrow. We have tested no fluoride, whose gap may be several eV too narrow.", "r²SCAN+U can choose the wrong magnetic order, or give one to a crystal that really has none.", "With a U, an order of the d orbitals can distort a crystal far more than it really does."], "caution": "Some of these results are doubtful; see the notes after them.", "values": {"electron_mass_mₑ": "over 50", "electron_masses_by_direction_mₑ": {"at 2° from b": 24, "at 8° from the normal to the ab plane": "over 50", "at 10° from the normal to the bc plane": "over 50"}, "electron_density_of_states_mass_mₑ": 24, "effective_density_of_conduction_states_at_300_K_per_cm3": 2.9e+21, "distance_to_the_next_conduction_band_of_its_spin_eV": 0.15, "hole_mass_mₑ": 3.8, "hole_masses_by_direction_mₑ": {"at 8° from c": 2.6, "at 10° from [1−10]": 3.8, "at 8° from [11−1]": 7.3}, "hole_density_of_states_mass_mₑ": 3.7, "effective_density_of_valence_states_at_300_K_per_cm3": 1.8e+20, "distance_to_the_next_valence_band_of_its_spin_eV": 0.06}, "structure": {"cell": {"a": 5.057, "b": 5.074, "c": 5.489, "alpha": 63.19, "beta": 62.9, "gamma": 60.79}, "sites": [["Co", "1a", 0, 0, 0], ["In", "1h", 0.5, 0.5, 0.5], ["F", "2i", 0.1019, 0.3712, 0.763], ["F", "2i", 0.2325, 0.8929, 0.2428], ["F", "2i", 0.3776, 0.7639, 0.7572]], "relaxed_in": "r²SCAN+U (U = 2.3 eV on Co)", "starting_structure": "a calculated one, made by putting other elements into a structure from the Materials Project or the Crystallography Open Database and relaxing it with the learned potential PET-OMat"}, "ground_state": {"method": "r²SCAN+U", "program": "dft", "energy_above_hull_meV_per_atom": 9, "magnetic_order": "antiferromagnetic"}, "notes_on_the_results": {"notes": ["Electrons: 24.5 mₑ at 2° from b, 140 at 8° from the normal to the ab plane and 180 at 10° from the normal to the bc plane, with a harmonic mean of 56. Their density-of-states mass, with all bands and valleys, is 23.9 mₑ. At the edge's own wavevector, the next band of its spin lies 0.26 eV higher. Among the states within 0.1 eV of the edge, that vertical distance falls to about 0.15 eV.", "The gap of these bands, 2.38 eV, is well under HSE06's, 4.00, but HSE06 can overstate the gaps of such compounds, so either may be the nearer.", "The magnetic cell is twice as large as the crystal's primitive cell. That folds the bands, so the next band can be the same one, brought from another wavevector.", "The remaining notes are on the crystal's structure and ground state.", "The crystal's relaxation began in space group R-3 with 8 atoms in the primitive cell, and didn't keep that symmetry."], "on_the_method": {"known_error": "We have no test on magnets or on bands as narrow as its electrons' and holes', whose masses depend strongly on the functional and the U, and whose real carriers often hop as small polarons."}}, "run_times": {"this_property": ["r²SCAN+U single point with band energies, 4 runs (16 atoms, 200 k-points, spin-polarised): from 26 s (bands at 132 k-points) to 57 s (bands at 320 k-points) on 16 vCPUs (AMD EPYC), summing to 2.7 min.", "BoltzTraP2, band interpolation and Boltzmann transport (16 atoms, 10 bands, 393 irreducible k-points): 6 s on 4 vCPUs (AMD EPYC).", "Together these used 43 vCPU-minutes."]}}